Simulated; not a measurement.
{"formula": "ZnCo2Cl6", "space_group": "C2/c", "property": "refractive index and optical absorption", "method": {"name": "r²SCAN+U+rVV10 by independent particles, moved to HSE06's gap, without excitons, local fields, phonons or spin–orbit coupling", "program": "dft", "known_error": "We have no test on magnets, and in our tests on 54 other crystals with direct gaps over 1.2 eV, it missed the refractive index measured below the gap by 3% on average."}, "notes": ["In a magnet one shift for all transitions is crude, and those within an ion's own shell, which colour many such crystals, are missing.", "The onsets share the error of HSE06's gap. In our tests on 44 magnetic insulators of 3d metals, HSE06 missed the measured gap, mostly an edge of absorption, by 0.7 eV on average, and was usually too wide.", "Coordinates of k are in the reciprocal axes of the conventional cell.", "The remaining notes are on the crystal's structure and ground state.", "In our tests on five chlorides and bromides, the gap in r²SCAN with a U was up to 1.5 eV too narrow.", "r²SCAN+U+rVV10 can choose the wrong magnetic order, or give one to a crystal that really has none."], "caution": "The crystal's structure or ground state is in some doubt; see the notes after the results.", "values": {"refractive_index_at_long_wavelengths": 1.76, "electronic_permittivity": 3.11, "refractive_index_at_589_nm": 1.79, "refractive_index_at_589_nm_by_polarisation": {"at 45° from c": 1.77, "along b": 1.8, "at 18° from a": 1.81}, "birefringence_at_long_wavelengths": 0.041, "birefringence_at_589_nm": 0.044, "abbe_number": 35, "onset_of_direct_absorption_at_1_per_μm_eV": 4.6, "onset_above_band_gap_eV": 0.05, "onset_of_direct_absorption_at_10_per_μm_eV": 4.73, "direct_absorption_at_589_nm_per_μm": 0, "efficiency_of_an_ideal_solar_cell_0.5_μm_thick_by_direct_absorption_percent": 0.0}, "structure": {"cell": {"a": 12.886, "b": 13.092, "c": 5.854, "beta": 116.8}, "sites": [["Zn", "4e", 0, 0.1855, 0.25], ["Co", "8f", 0.1972, 0.4157, 0.3276], ["Cl", "8f", 0.1135, 0.0886, 0.5976], ["Cl", "8f", 0.1191, 0.2666, 0.1192], ["Cl", "8f", 0.1398, 0.4262, 0.6436]], "relaxed_in": "r²SCAN+U+rVV10 (U = 2.3 eV on Co)", "starting_structure": "a calculated one from the Alexandria database"}, "ground_state": {"method": "r²SCAN+U+rVV10", "program": "dft", "energy_above_hull_meV_per_atom": 62, "magnetic_order": "antiferromagnetic"}, "notes_on_the_results": {"notes": ["Every transition is moved up by 1.05 eV, which makes the least direct gap 4.57 eV, as in HSE06. The band gap in HSE06 is 4.55 eV, and without phonons nothing is absorbed between the two.", "The transition across r²SCAN+U+rVV10's least direct gap, at a point near k = (0.72, 0, −0.22), is weak: its Kane energy 2|p|²/m is 0.02 eV, as a mean over polarisations. The first transition at that point whose mean Kane energy is 1 eV or more lies 2.56 eV higher.", "The polarisations' onsets lie close together: their spread, from where one reaches 1 per μm to where all do, is 0.06 eV.", "Up to 12 eV, the mean ε₂, smoothed by 0.1 eV, has peaks of 0.92 at 4.9 eV, 1.1 at 5.5 eV, 2.4 at 8.5 eV and 4.6 at 11.1 eV.", "The remaining notes are on the crystal's structure and ground state.", "The crystal's relaxation moved far from the starting structure."]}, "run_times": {"this_property": ["HSE06 single point with band energies (18 atoms, 18 k-points, bands at 9 k-points, spin-polarised): 2.7 min on 16 vCPUs (Intel Xeon).", "r²SCAN+U+rVV10 single point with independent-particle optics (18 atoms, 90 k-points, 189 bands, k·p interpolation between the k-points, spin-polarised): 2.6 min on 16 vCPUs (Intel Xeon).", "r²SCAN+U+rVV10 single point with independent-particle optics (18 atoms, 90 k-points, 1 k-point for the optics, 61 empty bands, spin-polarised): 3.3 min on 16 vCPUs (Intel Xeon).", "Together these used 2.3 vCPU-hours."]}}